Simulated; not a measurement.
{"property": "core-level binding energies and their shifts (XPS)", "surface": "bare GaAs(110)", "species": "Zr(NMe2)4 (tetrakis(dimethylamido)zirconium), adsorbed whole. Its Zr is bonded to 1 As of the surface; 2 of its N are each bonded to 1 Ga of the surface.", "structure_from": "r²SCAN+rVV10 in our DFT code relaxed it, after a search with a learned potential. It's the lowest structure found in which the adsorbate stays whole, and its reactions, which may lead lower, weren't searched for. In that functional it lies at -2.20 eV from the clean slab and the free adsorbate.", "series": ["Core levels after adsorption of compounds of Zr on bare GaAs(110), changing the ligands", "Core levels after adsorption of the compounds M(NMe2)4 on bare GaAs(110), changing the central atom M", "Core levels after adsorption of Zr(NMe2)4 on the bare (110) faces of zinc-blende semiconductors, changing the compound"], "slab": "The slab was cut from the bulk crystal, with 5 atomic layers and a bare, relaxed back. The lowest 2 are held. Here its cell has 30 Ga, 30 As, Zr, 8 C, 4 N and 24 H in all, on 1.35 nm², which makes 0.74 of the added species per nm².", "definition": "A binding energy is the energy that takes one electron out of that atom's core shell, with the other electrons relaxed and the nuclei held, as in the main line of an X-ray photoelectron spectrum (XPS). It counts from the clean face's vacuum level, with the substrate's own lines held where they are on the clean face, as spectra are aligned in practice. A measured spectrum counts from the sample's Fermi level, and so lies several eV lower, so it's the distances between the lines here, the substrate's included, that compare with one. A shift is this line less the other, so that a positive one is a higher binding energy. Its initial-state part is the change in the depth of the shell's Kohn–Sham level without a hole, and its final-state part is the rest, which is negative where the hole is better screened. Satellites, multiplets and vibrations are left out.", "method": "Plane-wave PAW DFT in VASP 6.6.1, in r²SCAN, HSE06 and PBEsol, all on that one structure, with a cutoff of 450 eV, real-space projectors, Gaussian smearing of 0.05 eV, a shifted 2×2 mesh, and the Coulomb kernel cut off across the vacuum. The PAW files are Ga_d, As_GW, Zr_sv, C, N_GW and H. Each energy is the difference of two self-consistent total energies, with and without the hole (ΔSCF). The hole is spherical and has no spin, and the rest of the core is frozen. The runs have no spin. The electron leaves the slab. Our own classical correction turns the thin slab, with a hole in every cell, into a thick solid with one hole. It treats the hole as a charge in a layered dielectric (after Komsa and Pasquarello, Phys. Rev. Lett. 110, 095505, 2013), whose permittivity is the slab's own answer to a field in r²SCAN. With a hole the bands' fillings are held, with few or no empty bands, so VASP's warnings of too few bands and of their order are expected. The energy is minimised until a step gains under 3 meV, or for at most 16 steps (twice, if those still gain over 30), in PBEsol from the ground state's orbitals, and then in each other functional from the last one's. That aims at the state which grows out of the ground state, though where the hole pulls an empty level down, electrons can drift into it. HSE06 took one point of that mesh, plus r²SCAN's change from there to the whole mesh. Charges are Bader's, from critic2, and count the hole's own. They're only a rough guide to a shift, since a hole makes its atom's basin swell, and the border between two atoms of one element moves easily. So a species' gain of Bader electrons overstates what the hole draws from the slab, most of all where its atom is bonded to the surface. A bond here is a distance within about 0.4 Å of the sum of two covalent radii.", "scale": "The calculation gives only differences, so each functional is made to match one measured line of each element, which no shift depends on: Zr 3d5/2 at 178.8 eV from the Fermi level in zirconium (as given by the X-Ray Data Booklet), with HSE06 made to match r²SCAN on ZrCl4 gas instead; N 1s at 405.52 eV in NH3 gas (as given by Jana and Herbert, 2023); C 1s at 290.84 eV in CH4 gas (as given by Wang and Chong, 2025); Ga 2p3/2 at 1116.4 eV from the Fermi level in gallium (as given by the X-Ray Data Booklet), with HSE06 made to match r²SCAN on GaMe3 gas instead; As 3d5/2 at 41.7 eV from the Fermi level in arsenic (as given by the X-Ray Data Booklet), with HSE06 made to match r²SCAN on AsH3 gas instead. ", "known_errors": "Our lab check was on bare and ended faces of Si, Ge, diamond and SiC, small organic molecules on Si and Ge, and bare III–V faces. r²SCAN missed 31 measured shifts between two lines of one element in one sample by 0.12 eV on average, or 25% of their mean size (HSE06 by 0.12 eV and PBEsol by 0.14 eV), and by 0.6 at most, and had the right sign in 24 of the 25 of 0.2 eV or more. It missed 6 distances between lines of unlike elements by 0.17 eV on average, or 0.06% (HSE06 by 0.16 eV and PBEsol by 0.24 eV), and by 0.3 at most. In a change of those from one species or surface to another it missed by 0.23 eV, or 25% of the changes' mean size. That met our own marks. It had no case like this one, with such a species on this sort of substrate, so these values' errors may be larger. A transition metal's own line in a compound is less sure: r²SCAN missed 6 measured shifts of Ti, Cr, Fe and Co between gases by 0.45 eV on average, or 18% (HSE06 by 0.30 eV). The scale of Zr, Ga and As is set in a metallic crystal, and carries over to other materials less well. On such scales r²SCAN's binding energies of gases were off from measurements by -0.1 to +0.1 eV for Sn, -1.2 to -0.3 eV for Ti, -1.1 to -0.3 eV for Cr, +0.3 to +0.4 eV for Fe and +0.2 to +0.9 eV for Co (at most 0.3%), and no other element was tested. A distance between such a line and another element's has that error too, and shifts between like compounds should be surer. On the molecules by which we chose the PAW files, r²SCAN's shifts differed on average from those of all-electron PySCF, whose whole core relaxes, by 0.05 eV for Zr (2%; 4 molecules; 0.05 eV in the final-state part alone), 0.04 eV for N (1%; 8 molecules; 0.02 eV in the final-state part alone), 0.05 eV for C (1%; 10 molecules; 0.03 eV in the final-state part alone), 0.04 eV for Ga (2%; 4 molecules; 0.29 eV in the final-state part alone) and 0.07 eV for As (3%; 3 molecules; 0.03 eV in the final-state part alone). In tests on a few insulators and semiconductors, a line moved by 0.03 eV on average and 0.16 at most with the holes twice as far apart, at the same coverage (21 holes, in PBEsol); by 0.03 eV on average and 0.10 at most with a thicker slab (9 holes, in PBEsol); by 0.01 eV on average and 0.08 at most with a finer k-mesh (15 holes, in PBEsol); by 0.03 eV on average and 0.13 at most with a cutoff of 600 eV and exact projectors (9 holes, in r²SCAN). Between our thin slabs of one compound, the distance of the substrate's own lines from each other varies by up to about 0.4 eV (0.7 in SrTiO₃). No shift of a surface species from a free molecule was checked against measurements, and such a one also has the error of the face's vacuum level. The lines are for this coverage, and include the field of the species in the other cells. In three PBEsol tests outside metals, a quarter of the coverage moved a line by 0.14 to 0.37 eV, or 14 to 27% of the species' change to the vacuum level. A line also depends on its structure: bonds 0.02 Å shorter moved one molecule's Hf 4f by 0.22 eV.", "substrate": {"about": "Its own lines are of a hole on one atom near the clean slab's middle, which is only 4 Å under its outermost atoms, moved by their initial-state shifts to the mean of that element's atoms there.", "binding_energy_eV": {"Ga 2p3/2": {"r²SCAN": 1121.82, "HSE06": 1121.84, "PBEsol": 1121.66}, "As 3d5/2": {"r²SCAN": 45.7, "HSE06": 45.74, "PBEsol": 45.76}}, "electronic_permittivity_in_the_slab's_middle_in_r²SCAN": 11.9, "change_of_the_vacuum_level_from_the_clean_face's_in_r²SCAN_eV": -1.34}, "lines": [{"line": "Zr 3d5/2", "atom": "Zr1", "which_is": "Zr in Zr(NMe2)4, bonded to 4 N, and to As of the surface", "atoms_like_it_with_itself": 1, "bond_lengths_ang": {"N": [2.02, 2.07, 2.21, 2.26], "surface As": [2.88]}, "height_over_the_clean_face's_outermost_heavy_atom_ang": 2.4, "doubt": "Its energy was slow to settle, probably as electrons drifted into a level that the hole pulls down. So every functional's value may include some or all of that transfer, and a measured line may be split, or lie higher. ", "binding_energy_eV": {"r²SCAN": 185.92, "HSE06": 185.89, "PBEsol": 185.54}, "shifts": [{"from": "free Zr(NMe2)4's Zr bonded to 4 N", "eV": {"r²SCAN": 0.7, "HSE06": 0.67, "PBEsol": 0.61}, "initial-state_part_in_r²SCAN_eV": 2.34, "final-state_part_in_r²SCAN_eV": -1.64}], "in_r²SCAN": {"bader_charge_without_and_with_the_hole_e": [2.29, 2.13], "species'_gain_of_bader_electrons_with_the_hole": 0.41, "correction_for_the_hole's_images_already_included_eV": 2.66}}, {"line": "N 1s", "atom": "N2", "which_is": "N in Zr(NMe2)4, bonded to 2 C and Zr, and to Ga of the surface", "atoms_like_it_with_itself": 2, "bond_lengths_ang": {"C": [1.47, 1.47], "Zr": [2.26], "surface Ga": [2.08]}, "height_over_the_clean_face's_outermost_heavy_atom_ang": 1.7, "binding_energy_eV": {"r²SCAN": 403.67, "HSE06": 403.72, "PBEsol": 403.78}, "shifts": [{"from": "free Zr(NMe2)4's N bonded to 2 C and Zr", "eV": {"r²SCAN": 0.83, "HSE06": 0.85, "PBEsol": 0.77}, "initial-state_part_in_r²SCAN_eV": 2.47, "final-state_part_in_r²SCAN_eV": -1.64}], "in_r²SCAN": {"bader_charge_without_and_with_the_hole_e": [-1.29, -1.22], "species'_gain_of_bader_electrons_with_the_hole": 0.28, "range_of_the_like_atoms'_initial-state_shifts_from_this_one_eV": [0.0, 0.09], "correction_for_the_hole's_images_already_included_eV": 2.57}}, {"line": "C 1s", "atom": "C3", "which_is": "C in Zr(NMe2)4, bonded to 3 H and N", "atoms_like_it_with_itself": 8, "bond_lengths_ang": {"H": [1.09, 1.1, 1.1], "N": [1.45]}, "height_over_the_clean_face's_outermost_heavy_atom_ang": 4.4, "binding_energy_eV": {"r²SCAN": 291.08, "HSE06": 291.06, "PBEsol": 291.01}, "shifts": [{"from": "free Zr(NMe2)4's C bonded to 3 H and N (the mean of 8 such atoms, at 290.89 eV in r²SCAN, which lie from 290.81 to 290.98)", "eV": {"r²SCAN": 0.19, "HSE06": 0.14, "PBEsol": 0.15}, "initial-state_part_in_r²SCAN_eV": 1.4, "final-state_part_in_r²SCAN_eV": -1.21}], "in_r²SCAN": {"bader_charge_without_and_with_the_hole_e": [0.41, -0.75], "species'_gain_of_bader_electrons_with_the_hole": 0.22, "range_of_the_like_atoms'_initial-state_shifts_from_this_one_eV": [-0.12, 0.27], "correction_for_the_hole's_images_already_included_eV": 2.98}}, {"line": "N 1s", "atom": "N4", "which_is": "N in Zr(NMe2)4, bonded to 2 C and Zr", "atoms_like_it_with_itself": 2, "bond_lengths_ang": {"C": [1.45, 1.45], "Zr": [2.07]}, "height_over_the_clean_face's_outermost_heavy_atom_ang": 4.2, "binding_energy_eV": {"r²SCAN": 403.2, "HSE06": 403.2, "PBEsol": 403.33}, "shifts": [{"from": "free Zr(NMe2)4's N bonded to 2 C and Zr", "eV": {"r²SCAN": 0.35, "HSE06": 0.32, "PBEsol": 0.31}, "initial-state_part_in_r²SCAN_eV": 1.71, "final-state_part_in_r²SCAN_eV": -1.36}], "in_r²SCAN": {"bader_charge_without_and_with_the_hole_e": [-1.28, -1.2], "species'_gain_of_bader_electrons_with_the_hole": 0.27, "range_of_the_like_atoms'_initial-state_shifts_from_this_one_eV": [0.0, 0.07], "correction_for_the_hole's_images_already_included_eV": 2.91}}, {"line": "Ga 2p3/2", "atom": "Ga5", "which_is": "surface Ga bonded to 3 As, and to N of the species", "atoms_like_it_with_itself": 2, "bond_lengths_ang": {"As": [2.45, 2.45, 2.5], "species N": [2.08]}, "height_over_the_clean_face's_outermost_heavy_atom_ang": -0.2, "binding_energy_eV": {"r²SCAN": 1121.81, "HSE06": 1121.84, "PBEsol": 1121.63}, "shifts": [{"from": "the substrate's own line", "eV": {"r²SCAN": -0.01, "HSE06": 0.0, "PBEsol": -0.03}, "initial-state_part_in_r²SCAN_eV": -0.26, "final-state_part_in_r²SCAN_eV": 0.25}], "in_r²SCAN": {"bader_charge_without_and_with_the_hole_e": [0.85, 0.82], "correction_for_the_hole's_images_already_included_eV": 2.35}}, {"line": "As 3d5/2", "atom": "As6", "which_is": "surface As bonded to 3 Ga, and to Zr of the species", "atoms_like_it_with_itself": 1, "bond_lengths_ang": {"Ga": [2.4, 2.45, 2.48], "species Zr": [2.88]}, "height_over_the_clean_face's_outermost_heavy_atom_ang": -0.2, "binding_energy_eV": {"r²SCAN": 45.3, "HSE06": 45.35, "PBEsol": 45.39}, "shifts": [{"from": "the substrate's own line", "eV": {"r²SCAN": -0.4, "HSE06": -0.39, "PBEsol": -0.37}, "initial-state_part_in_r²SCAN_eV": -0.56, "final-state_part_in_r²SCAN_eV": 0.16}], "in_r²SCAN": {"bader_charge_without_and_with_the_hole_e": [-0.91, -0.88], "correction_for_the_hole's_images_already_included_eV": 2.37}}], "agreement_of_the_functionals": {"shifts_whose_sign_they_agree_on": 5, "shifts_whose_sign_they_disagree_on": 0, "other_shifts_within_0.1_eV_of_zero_in_one_or_more": 1, "their_mean_span": "0.05 eV, or 13% of the shifts' mean size"}, "clean_face's_top_atoms'_binding_energies_in_r²SCAN_eV": ["As bonded to 3 Ga, 0.0 Å deep: 45.49", "Ga bonded to 3 As, 0.7 Å deep: 1122.11"], "structure": {"about": "In Å, with z along the outward normal. The atoms with lines are numbered, and the rest of the species and the slab's nearest atoms follow.", "cell_ang": [[11.98, 0.0, 0.0], [0.0, 11.295, 0.0], [0.0, 0.0, 25.0]], "atoms": ["Zr1 0.00 0.00 0.00", "N2 -2.05 -0.68 -0.67", "C3 -0.27 -2.46 1.99", "N4 -0.04 -1.04 1.80", "Ga5 -2.24 -0.04 -2.64", "As6 -0.20 1.31 -2.56", "C 1.69 1.97 1.23", "N 0.33 1.85 0.73", "C -0.30 3.14 0.57", "H 2.33 2.56 0.56", "H 1.71 2.44 2.22", "H 2.15 0.98 1.35", "H -0.37 3.68 1.53", "H -1.31 3.04 0.16", "H 0.27 3.77 -0.13", "C 1.24 -2.27 -0.99", "N 1.81 -0.93 -0.84", "C 3.10 -1.03 -0.15", "H 1.33 -2.86 -0.08", "H 0.18 -2.22 -1.28", "H 1.73 -2.83 -1.80", "H 3.56 -0.05 -0.07", "H 3.79 -1.68 -0.71", "H 2.96 -1.46 0.85", "C 0.10 -0.41 3.10", "H 0.23 0.67 3.01", "H 0.95 -0.82 3.66", "H -0.80 -0.59 3.72", "H -0.45 -2.98 1.04", "H 0.59 -2.94 2.47", "H -1.14 -2.64 2.63", "C -2.79 0.20 0.26", "C -2.57 -2.04 -0.52", "H -3.87 0.18 0.05", "H -2.63 -0.12 1.29", "H -2.48 1.24 0.14", "H -2.55 -2.36 0.53", "H -3.60 -2.09 -0.87", "H -1.98 -2.75 -1.11", "Ga 1.87 -0.05 -2.71", "Ga -0.23 2.42 -4.69", "As -4.26 1.34 -2.46", "As -2.24 -1.77 -4.45", "As 3.75 -4.57 -2.42", "As -0.31 -4.68 -2.45", "As -8.17 1.37 -2.46", "As 1.74 -1.77 -4.50", "As -4.28 -4.58 -2.42", "Ga 1.75 -5.74 -3.12", "Ga -0.26 -3.24 -4.49", "Ga 3.72 -3.23 -4.52", "Ga -6.22 0.09 -3.06"]}, "run_times": ["the ground state of a slab in VASP, in PBEsol and then r²SCAN, with its answer to a field (97 atoms): 998 s on 16 vCPUs (AMD EPYC).", "the ground state of a slab in VASP, in PBEsol and then r²SCAN and then HSE06 (97 atoms): 1,500 s on 16 vCPUs (AMD EPYC).", "a core hole of a slab in VASP, in PBEsol and then r²SCAN, 6 runs (97 atoms): 562 to 819 s each on 16 vCPUs (AMD EPYC, Intel Xeon).", "a core hole of a slab in VASP, in PBEsol and then r²SCAN and then HSE06, 6 runs (97 atoms): 860 to 1,473 s each on 16 vCPUs (AMD EPYC, Intel Xeon)."]}